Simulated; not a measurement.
{"formula": "Pb3BrCl5", "space_group": "C2/m", "property": "orbital make-up of the electronic states", "method": {"name": "r²SCAN+rVV10, with Löwdin's projections of the states", "program": "our DFT code", "known_error": "In our tests on 61 crystals, our DFT code and VASP agreed within 0.05 eV on a centre and 1 point on a share nine times in ten, but another choice of orbitals often changes a share by 10 to 60% of itself, and typically moves a centre by 0.1 eV, or by 0.3 for an early metal's d and 0.7 for a metal's p."}, "notes": ["Our DFT code projects the states on free atoms' orbitals, made orthogonal by Löwdin's method, and our own script averages over energy, so counts and shares are approximate.", "A shell's centre is the mean energy of the middle 80% of its filled states, over all its element's atoms, and its marks are the means around their 10% and 90% points. Its count includes its share of the bonds, so a formally empty shell has one too.", "Energies are from the valence-band top, and states are counted down to −17 eV. A shell may have gaps between its marks, so its centre is a mean and needn't be a level. Weight in a distant band can pull a mark far out, and the centre too.", "The shares of the highest filled and the lowest empty state are means over any states that are degenerate with them. Those within 0.3 eV can differ, since a flatter band nearby can outweigh that state.", "The rest of the states lies in shells that aren't named, such as most elements' outer s, or in no orbital, as between the atoms.", "These states are calculated without spin–orbit coupling, which would split Br 4p and Pb 6p.", "The remaining notes are on the crystal's structure and ground state.", "Without spin–orbit coupling, the gap in r²SCAN+rVV10 of a halide of Tl or Pb is typically about 10% too narrow.", "With spin–orbit coupling a gap in r²SCAN+rVV10 is usually too narrow, so it needn't be nearer the real one than the gap without."], "values": {"filled_shells": {"Pb 6s": {"electrons_per_atom": 2.0, "centre_eV": -6.17, "lower_mark_eV": -8.0, "upper_mark_eV": -0.6}, "Pb 6p": {"electrons_per_atom": 1.2, "centre_eV": null, "lower_mark_eV": null, "upper_mark_eV": -1.9}, "Br 4p": {"electrons_per_atom": 5.4, "centre_eV": -1.54, "lower_mark_eV": -3.4, "upper_mark_eV": -0.5}, "Cl 3p": {"electrons_per_atom": 5.5, "centre_eV": -2.03, "lower_mark_eV": -3.7, "upper_mark_eV": -0.9}}, "shares_within_0.3_eV_of_the_valence_band_top_percent": {"Cl 3p": 48, "Br 4p": 26, "Pb 6s": 23, "Pb 6p": 1, "the rest": 1}, "shares_within_0.3_eV_of_the_conduction_band_bottom_percent": {"Pb 6p": 84, "Cl 3p": 3, "Br 4p": 1, "the rest": 12}, "shares_of_the_highest_filled_state_percent": {"Cl 3p": 51, "Pb 6s": 26, "Br 4p": 22, "Pb 6p": 1, "the rest": 1}, "shares_of_the_lowest_empty_state_percent": {"Pb 6p": 87, "the rest": 13}}, "structure": {"cell": {"a": 13.075, "b": 9.422, "c": 10.586, "beta": 112.15}, "sites": [["Pb", "2a", 0, 0, 0], ["Pb", "2c", 0, 0, 0.5], ["Pb", "4i", 0.3304, 0, 0.8294], ["Pb", "4i", 0.3483, 0, 0.3197], ["Br", "4i", 0.116, 0, 0.306], ["Cl", "4g", 0, 0.3055, 0], ["Cl", "4i", 0.2284, 0, 0.0232], ["Cl", "4i", 0.4136, 0, 0.6095], ["Cl", "8j", 0.1586, 0.1965, 0.6786]], "relaxed_in": "r²SCAN+rVV10", "starting_structure": "a calculated one from the Alexandria database"}, "ground_state": {"method": "r²SCAN+rVV10", "program": "our DFT code", "energy_above_hull_meV_per_atom": 88, "magnetic_order": "none"}, "notes_on_the_results": {"notes": ["Part of Pb 6p lies far down, among the s bands, which pull its lower mark down to −14.3 eV, and can pull its centre too, which comes out at −4.50 eV, so neither is given as a value."]}, "run_times": {"this_property": ["Our DFT code, r²SCAN+rVV10 single point with density of states (18 atoms, 48 k-points, 384-point k-mesh for the density of states): 1.7 min on 16 vCPUs (Intel Xeon)."]}}